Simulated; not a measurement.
{"formula": "NiFe2(PO4)2", "space_group": "P2_1/c", "property": "phonon spectrum", "method": {"name": "harmonic phonons by finite displacements in r²SCAN+U", "program": "The DFT code for the forces and phonopy 4.13 for the interpolation, with our own scripts for the force constants and sums", "known_error": "In our tests of r²SCAN on magnetic insulators, mostly with a U, the highest optical frequency at Γ, without any longitudinal shift, was typically 1% from the measured one and at worst 35% (17 crystals), and the entropy, which lacks the spins' part, up to 22% too low (4)."}, "notes": ["The force constants are from frozen waves at 8 distinct wavevectors, on a superlattice that is at least 9 Å across. One 10.5 Å across wasn't run, since it might have passed our limits on one calculation's memory, time or number of runs.", "Its magnetic state has less symmetry than its space group, as has any distortion that comes with it, which can split modes, and where it makes two kinds of one named point, the softer is listed.", "The LO–TO splitting is from Born charges and ε∞ found by perturbation theory with PBEsol+U, on the crystal as relaxed in PBEsol+U, with a U of 3.5 eV on Fe and 6.2 eV on Ni, so the longitudinal modes and the highest frequency are less sure than the rest.", "The optical frequencies at Γ are without the shift of the longitudinal modes.", "On a superlattice under 10 Å across the displacements may be off by 5% or more, since it has few of the long waves on which they rest.", "The sums over the modes are given whether or not the crystal survives to each temperature, and leave out anharmonicity, thermal expansion and the spins' part.", "The forces are those of its calculated ferrimagnetic order at 0 K.", "An instability between the calculated wavevectors could be missed, as could a weak one to a uniform strain.", "The Debye temperature is that of a Debye spectrum with the same mean frequency, and can lie far from the usual one, which rests on the sound waves.", "The dispersion's lines are in the reciprocal axes of the conventional cell, and run from Γ up to the wave that doubles the primitive cell. A point with * is interpolated, which is least sure for the lowest branches, and can make a real mode imaginary. At ζ = 0 the longitudinal modes have their shift for that direction. On a superlattice under 10 Å across, a low mode with * can be off by half or more, as one was in our test of HfVGe.", "Wavevectors q are in the reciprocal axes of the conventional cell.", "The remaining notes are on the crystal's structure and ground state.", "In our tests on oxides, the gap in r²SCAN with a U missed measured ones by 0.5 eV on average, and was about as often too wide as too narrow.", "r²SCAN+U can choose the wrong magnetic order, or give one to a crystal that really has none."], "caution": "The crystal's structure or ground state is in some doubt; see the notes after the results.", "structure": {"cell": {"a": 6.035, "b": 4.713, "c": 10.406, "beta": 90.81}, "sites": [["Ni", "2a", 0, 0, 0], ["Fe", "4e", 0.2637, 0.0241, 0.718], ["P", "4e", 0.2375, 0.5746, 0.9027], ["O", "4e", 0.0272, 0.7264, 0.8413], ["O", "4e", 0.2202, 0.2485, 0.399], ["O", "4e", 0.2442, 0.6949, 0.0402], ["O", "4e", 0.4289, 0.6829, 0.8204]], "relaxed_in": "r²SCAN+U (U = 2.4 eV on Ni and 2.5 eV on Fe)", "starting_structure": "a calculated one from the Materials Project"}, "values": {"has_imaginary_modes": false, "highest_frequency_cm-1": 1147, "optical_frequencies_at_gamma_cm-1": [84, 106, 109, 119, 123, 148, 155, 158, 159, 168, 169, 175, 179, 189, 189, 199, 211, 217, 217, 237, 239, 241, 250, 254, 256, 262, 273, 276, 295, 296, 299, 305, 320, 324, 326, 335, 342, 344, 358, 398, 402, 436, 446, 468, 488, 501, 509, 518, 524, 543, 551, 571, 580, 596, 604, 613, 622, 625, 633, 886, 888, 902, 904, 959, 961, 965, 975, 1043, 1049, 1053, 1065, 1071, 1072, 1075, 1132], "highest_longitudinal_frequency_at_gamma_cm-1": 1147, "frequencies_at_zone_boundary_cm-1": {"q = (0, 0, 1/2)": [50, 50, 60, 60, 93, 93, 121, 121, 150, 150, 162, 162, 168, 168, 176, 176, 188, 188, 200, 200, 214, 214, 241, 241, 252, 252, 254, 254, 283, 283, 288, 288, 299, 299, 312, 312, 330, 330, 346, 346, 356, 356, 400, 400, 442, 442, 477, 477, 509, 509, 521, 521, 547, 547, 586, 586, 604, 604, 616, 616, 632, 632, 888, 888, 903, 903, 959, 959, 972, 972, 1051, 1051, 1068, 1068, 1072, 1072, 1130, 1130], "q = (1/2, 0, 0)": [64, 71, 95, 100, 110, 121, 130, 131, 144, 145, 146, 160, 179, 190, 192, 194, 206, 208, 211, 221, 223, 225, 229, 242, 249, 250, 255, 258, 260, 268, 271, 291, 292, 302, 302, 312, 318, 328, 330, 336, 351, 354, 404, 406, 433, 445, 485, 489, 491, 500, 523, 537, 543, 545, 574, 576, 602, 604, 620, 622, 628, 631, 887, 898, 914, 927, 961, 968, 986, 990, 1037, 1055, 1059, 1065, 1073, 1076, 1099, 1126], "q = (1/2, 0, 1/2)": [86, 86, 94, 94, 99, 99, 126, 126, 147, 147, 170, 170, 181, 181, 193, 193, 205, 205, 213, 213, 218, 218, 237, 237, 245, 245, 261, 261, 263, 263, 287, 287, 295, 295, 307, 307, 326, 326, 334, 334, 352, 352, 405, 405, 440, 440, 486, 486, 497, 497, 531, 531, 541, 541, 575, 575, 603, 603, 621, 621, 630, 630, 892, 892, 920, 920, 963, 963, 993, 993, 1037, 1037, 1065, 1065, 1075, 1075, 1117, 1117], "q = (0, 1/2, 1/2)": [99, 99, 111, 111, 121, 121, 125, 125, 141, 141, 163, 163, 173, 173, 180, 180, 197, 197, 204, 204, 221, 221, 223, 223, 234, 234, 243, 243, 268, 268, 280, 280, 295, 295, 303, 303, 315, 315, 322, 322, 346, 346, 423, 423, 456, 456, 498, 498, 510, 510, 537, 537, 543, 543, 567, 567, 588, 588, 622, 622, 635, 635, 892, 892, 898, 898, 967, 967, 968, 968, 1052, 1052, 1061, 1061, 1088, 1088, 1136, 1136], "q = (0, 1/2, 0)": [99, 100, 116, 116, 122, 122, 127, 127, 142, 143, 153, 153, 170, 170, 180, 181, 201, 202, 206, 206, 214, 215, 221, 221, 231, 231, 246, 247, 271, 271, 280, 280, 298, 298, 303, 303, 314, 315, 322, 324, 345, 346, 423, 423, 455, 455, 493, 493, 513, 513, 537, 537, 543, 543, 567, 567, 588, 588, 621, 621, 636, 636, 892, 893, 898, 898, 967, 967, 968, 968, 1048, 1048, 1064, 1065, 1092, 1092, 1133, 1133], "q = (1/2, 1/2, 1/2)": [110, 110, 130, 130, 133, 133, 154, 154, 155, 155, 164, 164, 180, 180, 188, 188, 193, 193, 204, 204, 216, 216, 218, 218, 234, 234, 251, 251, 269, 269, 282, 282, 288, 288, 292, 292, 324, 324, 329, 329, 333, 333, 430, 430, 447, 447, 502, 502, 518, 518, 532, 532, 537, 537, 567, 567, 588, 588, 617, 617, 631, 631, 896, 896, 910, 910, 970, 970, 981, 981, 1049, 1049, 1062, 1062, 1100, 1100, 1114, 1114], "q = (1/2, 1/2, 0)": [117, 117, 128, 128, 136, 136, 148, 149, 155, 155, 166, 166, 174, 174, 185, 185, 196, 197, 204, 204, 212, 212, 217, 218, 236, 237, 247, 247, 273, 273, 281, 281, 285, 285, 303, 303, 321, 321, 325, 326, 335, 336, 429, 429, 447, 447, 502, 502, 518, 519, 530, 530, 540, 540, 567, 567, 588, 588, 616, 616, 632, 632, 895, 896, 910, 910, 970, 970, 981, 981, 1044, 1044, 1075, 1075, 1091, 1091, 1116, 1116]}, "dispersion_cm-1": {"(ζ, 0, 0)": {"ζ = 0": [0, 0, 0, 84, 106, 109, 119, 123, 148, 155, 159, 160, 168, 169, 175, 180, 189, 189, 199, 217, 217, 218, 237, 239, 245, 250, 254, 256, 272, 273, 276, 295, 296, 299, 305, 320, 324, 330, 339, 342, 344, 384, 398, 402, 436, 447, 468, 488, 501, 512, 518, 539, 543, 551, 575, 580, 596, 604, 613, 625, 626, 633, 886, 902, 904, 922, 959, 965, 975, 988, 1049, 1053, 1065, 1065, 1071, 1075, 1095, 1132], "ζ = 1/4*": [42, 42, 86, 92, 104, 119, 131, 132, 133, 152, 155, 158, 171, 177, 185, 189, 194, 202, 206, 213, 217, 220, 241, 244, 245, 250, 253, 256, 265, 270, 274, 289, 294, 304, 305, 318, 320, 330, 335, 338, 349, 370, 402, 405, 434, 446, 475, 488, 500, 505, 519, 540, 545, 545, 575, 578, 599, 602, 618, 621, 630, 632, 886, 900, 911, 925, 960, 967, 980, 989, 1044, 1052, 1063, 1068, 1072, 1074, 1097, 1129], "ζ = 1/2": [64, 71, 95, 100, 110, 121, 130, 131, 144, 145, 146, 160, 179, 190, 192, 194, 206, 208, 211, 221, 223, 225, 229, 242, 249, 250, 255, 258, 260, 268, 271, 291, 292, 302, 302, 312, 318, 328, 330, 336, 351, 354, 404, 406, 433, 445, 485, 489, 491, 500, 523, 537, 543, 545, 574, 576, 602, 604, 620, 622, 628, 631, 887, 898, 914, 927, 961, 968, 986, 990, 1037, 1055, 1059, 1065, 1073, 1076, 1099, 1126]}, "(0, ζ, 0)": {"ζ = 0": [0, 0, 0, 84, 106, 109, 119, 123, 148, 155, 157, 160, 168, 169, 179, 181, 189, 189, 199, 211, 217, 217, 237, 239, 241, 250, 254, 256, 262, 276, 295, 296, 297, 305, 306, 320, 326, 334, 335, 344, 358, 364, 398, 402, 440, 446, 468, 488, 501, 509, 519, 524, 543, 551, 571, 581, 596, 613, 622, 625, 633, 642, 886, 888, 902, 905, 959, 961, 965, 981, 1043, 1049, 1053, 1071, 1072, 1075, 1128, 1147], "ζ = 1/4*": [52, 71, 86, 109, 111, 111, 129, 136, 138, 149, 155, 157, 167, 180, 183, 184, 191, 200, 201, 204, 206, 218, 222, 230, 239, 249, 250, 255, 260, 282, 286, 288, 299, 300, 303, 304, 314, 315, 323, 345, 353, 357, 412, 414, 447, 451, 481, 492, 511, 511, 523, 530, 545, 546, 568, 573, 593, 598, 624, 625, 634, 639, 888, 890, 899, 903, 962, 964, 968, 976, 1043, 1052, 1053, 1073, 1077, 1104, 1112, 1144], "ζ = 1/2": [99, 100, 116, 116, 122, 122, 127, 127, 142, 143, 153, 153, 170, 170, 180, 181, 201, 202, 206, 206, 214, 215, 221, 221, 231, 231, 246, 247, 271, 271, 280, 280, 298, 298, 303, 303, 314, 315, 322, 324, 345, 346, 423, 423, 455, 455, 493, 493, 513, 513, 537, 537, 543, 543, 567, 567, 588, 588, 621, 621, 636, 636, 892, 893, 898, 898, 967, 967, 968, 968, 1048, 1048, 1064, 1065, 1092, 1092, 1133, 1133]}, "(0, 0, ζ)": {"ζ = 0": [0, 0, 0, 84, 106, 109, 119, 123, 148, 155, 158, 159, 168, 169, 175, 179, 189, 189, 199, 211, 217, 217, 237, 239, 243, 253, 254, 256, 273, 276, 295, 296, 299, 300, 305, 320, 324, 335, 342, 344, 350, 365, 398, 402, 436, 448, 468, 488, 501, 512, 518, 524, 543, 551, 580, 593, 596, 604, 613, 625, 627, 633, 886, 890, 902, 904, 959, 962, 965, 975, 1049, 1053, 1065, 1071, 1072, 1075, 1123, 1132], "ζ = 1/4*": [25, 31, 47, 72, 90, 111, 118, 136, 143, 148, 156, 161, 166, 169, 181, 183, 187, 189, 192, 210, 214, 215, 238, 242, 247, 253, 253, 255, 277, 280, 293, 293, 299, 299, 308, 317, 326, 333, 343, 348, 349, 362, 399, 402, 438, 446, 470, 484, 504, 511, 519, 523, 544, 550, 582, 589, 600, 604, 614, 621, 630, 633, 887, 889, 903, 904, 959, 961, 968, 974, 1050, 1053, 1066, 1071, 1072, 1074, 1125, 1132], "ζ = 1/2": [50, 50, 60, 60, 93, 93, 121, 121, 150, 150, 162, 162, 168, 168, 176, 176, 188, 188, 200, 200, 214, 214, 241, 241, 252, 252, 254, 254, 283, 283, 288, 288, 299, 299, 312, 312, 330, 330, 346, 346, 356, 356, 400, 400, 442, 442, 477, 477, 509, 509, 521, 521, 547, 547, 586, 586, 604, 604, 616, 616, 632, 632, 888, 888, 903, 903, 959, 959, 972, 972, 1051, 1051, 1068, 1068, 1072, 1072, 1130, 1130]}}, "density_of_states": {"bin_width_cm-1": 100, "percent_of_modes": [3, 20, 21, 10, 8, 12, 6, 0, 3, 7, 8, 3]}, "mean_frequency_cm-1": 462, "mean_frequency_by_element_cm-1": {"Ni": 217, "Fe": 199, "P": 636, "O": 515}, "debye_temperature_of_the_mean_frequency_K": 886, "widest_gap_cm-1": 242, "branch_groups": [{"branches": 42, "range_cm-1": [0, 384], "kinetic_energy_percent": {"O": 48, "Fe": 28, "Ni": 14, "P": 10}}, {"branches": 4, "range_cm-1": [398, 456], "kinetic_energy_percent": {"O": 93}}, {"branches": 8, "range_cm-1": [468, 551], "kinetic_energy_percent": {"O": 87, "P": 12}}, {"branches": 8, "range_cm-1": [564, 642], "kinetic_energy_percent": {"O": 78, "P": 20}}, {"branches": 4, "range_cm-1": [884, 927], "kinetic_energy_percent": {"O": 77, "P": 23}}, {"branches": 4, "range_cm-1": [959, 1005], "kinetic_energy_percent": {"O": 82, "P": 17}}, {"branches": 8, "range_cm-1": [1036, 1147], "kinetic_energy_percent": {"O": 57, "P": 43}}], "zero_point_energy_meV_per_atom": 85.9, "vibrational_free_energy_meV_per_atom": {"50 K": 86, "100 K": 85, "200 K": 77, "298 K": 64, "600 K": -11, "1000 K": -163}, "vibrational_entropy_J_per_K_mol_atoms": {"50 K": 0.8, "100 K": 3.7, "200 K": 10.5, "298 K": 16.5, "600 K": 30.2, "1000 K": 41.9}, "isochoric_heat_capacity_J_per_K_mol_atoms": {"50 K": 2.0, "100 K": 6.7, "200 K": 13.2, "298 K": 16.9, "600 K": 21.9, "1000 K": 23.7}, "isochoric_specific_heat_at_298_K_J_per_g_K": 0.609, "mean_on_site_force_constant_N_per_m": {"Ni": 198, "Fe": 156, "P": 986, "O": 335}, "rms_displacement_along_one_axis_at_298_K_Å": {"Ni": 0.076, "Fe": 0.078, "P": 0.068, "O": 0.086}, "rms_displacement_along_one_axis_at_0_K_Å": {"Ni": 0.041, "Fe": 0.043, "P": 0.04, "O": 0.056}, "rms_displacement_by_axis_at_298_K_Å": {"Ni": {"a": 0.082, "b": 0.067, "c": 0.076}, "Fe": {"a": 0.074, "b": 0.081, "c": 0.078}, "P": {"a": 0.07, "b": 0.064, "c": 0.069}, "O": {"a": 0.089, "b": 0.081, "c": 0.088}}}, "ground_state": {"method": "r²SCAN+U", "program": "dft", "energy_above_hull_meV_per_atom": 0, "magnetic_order": "ferrimagnetic", "kind_of_order_is_decided_in_this_method": false}, "notes_on_the_results": {"notes": ["The zone's boundary is listed only where a wave doubles the cell. The softest mode there has 35% of its kinetic energy on O, 30% on Fe, 18% on P and 17% on Ni, and moves the atoms mostly along a.", "The remaining notes are on the crystal's structure and ground state.", "The magnetic order is undecided, since the lowest states are too close to rank with confidence."]}, "run_times": {"this_property": ["r²SCAN+U single point, 352 runs (spin-polarised): from 37 s (26 atoms, 64 k-points) to 3.2 min (52 atoms, 32 k-points) on 16 vCPUs, summing to 9.3 h.", "PBEsol+U single point, 2 runs (26 atoms, 36 k-points, spin-polarised): 41 to 53 s each on 4 vCPUs (AMD EPYC).", "PBEsol+U single point (26 atoms, 120 k-points, spin-polarised): 34 s on 16 vCPUs (AMD EPYC).", "PBEsol+U search for the lowest filling of the orbitals (26 atoms, 8 k-points, spin-polarised, light settings): 47 s on 4 vCPUs (AMD EPYC).", "PBEsol+U relaxation (26 atoms, 36 k-points, spin-polarised, 5 steps): 32 s on 16 vCPUs (AMD EPYC).", "PBEsol+U single point with band energies, 2 runs (26 atoms, 120 k-points, spin-polarised): 46 s (bands at 50 k-points) and 55 s (bands at 93 k-points) on 16 vCPUs (AMD EPYC).", "PBEsol+U DFPT permittivity and Born charges with their ground state (26 atoms, 48 k-points, 192-point k-mesh for the field's response in a reduced basis, spin-polarised): 5.7 min on 16 vCPUs (AMD EPYC).", "phonopy, phonon spectrum and thermal properties from given force constants (26 atoms): 7 s on 4 vCPUs (AMD EPYC).", "phonopy, phonon density of states from given force constants (26 atoms): 3 s on 4 vCPUs (AMD EPYC).", "phonopy, phonon dispersion from given force constants (26 atoms): 2 s on 4 vCPUs (AMD EPYC).", "Together these used 150 vCPU-hours."]}}